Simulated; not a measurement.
{"formula": "CsTlGeO2Se", "space_group": "P-1", "property": "orbital make-up of the electronic states", "method": {"name": "r²SCAN+rVV10, with Löwdin's projections of the states", "program": "our DFT code", "known_error": "In our tests on 61 crystals, our DFT code and VASP agreed within 0.05 eV on a centre and 1 point on a share nine times in ten, but another choice of orbitals often changes a share by 10 to 60% of itself, and typically moves a centre by 0.1 eV, or by 0.3 for an early metal's d and 0.7 for a metal's p."}, "notes": ["Our DFT code projects the states on free atoms' orbitals, made orthogonal by Löwdin's method, and our own script averages over energy, so counts and shares are approximate.", "A shell's centre is the mean energy of the middle 80% of its filled states, over all its element's atoms, and its marks are the means around their 10% and 90% points. Its count includes its share of the bonds, so a formally empty shell has one too.", "What a shell has below the lowest energy that is counted, as in the 2s bands of N, O and F, is left out, so its count can be short.", "Energies are from the valence-band top, and states are counted down to −12 eV, or −17 for Cs 5p, Tl 6s and Ge 4s. A shell may have gaps between its marks, so its centre is a mean and needn't be a level. Weight in a distant band can pull a mark far out, and the centre too.", "The shares of the highest filled and the lowest empty state are means over any states that are degenerate with them. Those within 0.3 eV can differ, since a flatter band nearby can outweigh that state.", "The rest of the states lies in shells that aren't named, such as most elements' outer s, or in no orbital, as between the atoms. Most metals' empty p shells aren't projected on, so their neighbours' counts and shares take in part of that weight.", "The empty d shell of Cs isn't projected on, so the other atoms' shares take in part of that weight.", "These states are calculated without spin–orbit coupling, which would split Cs 5p, Se 4p and Tl 6p.", "The remaining notes are on the crystal's structure and ground state.", "The gap in r²SCAN+rVV10 is typically 20 to 30% too narrow, by our tests.", "With spin–orbit coupling a gap in r²SCAN+rVV10 is usually too narrow, so it needn't be nearer the real one than the gap without."], "structure": {"cell": {"a": 6.626, "b": 6.779, "c": 8.153, "alpha": 84.17, "beta": 63.65, "gamma": 66.25}, "sites": [["Cs", "2i", 0.128, 0.1475, 0.095], ["Tl", "2i", 0.2814, 0.2471, 0.5701], ["Ge", "2i", 0.4358, 0.4583, 0.1742], ["O", "2i", 0.2907, 0.5253, 0.0168], ["O", "2i", 0.5092, 0.8039, 0.7701], ["Se", "2i", 0.2333, 0.716, 0.4172]], "relaxed_in": "r²SCAN+rVV10", "starting_structure": "a calculated one from the Open Quantum Materials Database"}, "values": {"filled_shells": {"Cs 5p": {"electrons_per_atom": 5.9, "centre_eV": -8.08, "lower_mark_eV": -8.5, "upper_mark_eV": -7.4}, "Tl 6s": {"electrons_per_atom": 1.8, "centre_eV": -4.22, "lower_mark_eV": -5.9, "upper_mark_eV": -0.7}, "Tl 6p": {"electrons_per_atom": 0.8, "centre_eV": -2.4, "lower_mark_eV": -6.2, "upper_mark_eV": -0.8}, "Ge 4s": {"electrons_per_atom": 0.7, "centre_eV": -8.05, "lower_mark_eV": -12.1, "upper_mark_eV": -5.7}, "Ge 4p": {"electrons_per_atom": 1.1, "centre_eV": -4.53, "lower_mark_eV": -6.2, "upper_mark_eV": -2.6}, "O 2p": {"electrons_per_atom": 5.0, "centre_eV": -3.32, "lower_mark_eV": -6.7, "upper_mark_eV": -1.7}, "Se 4p": {"electrons_per_atom": 4.6, "centre_eV": -1.81, "lower_mark_eV": -4.9, "upper_mark_eV": -0.5}}, "shares_within_0.3_eV_of_the_valence_band_top_percent": {"Se 4p": 65, "Tl 6s": 20, "O 2p": 6, "Tl 6p": 5, "Ge 4p": 2, "the rest": 2}, "shares_within_0.3_eV_of_the_conduction_band_bottom_percent": {"Tl 6p": 64, "Se 4p": 8, "O 2p": 5, "Ge 4s": 4, "Ge 4p": 3, "Tl 6s": 2, "the rest": 13}, "shares_of_the_highest_filled_state_percent": {"Se 4p": 64, "Tl 6s": 24, "O 2p": 4, "Tl 6p": 4, "Ge 4p": 2, "the rest": 2}, "shares_of_the_lowest_empty_state_percent": {"Tl 6p": 64, "O 2p": 7, "Se 4p": 5, "Ge 4p": 4, "Ge 4s": 1, "Tl 6s": 1, "the rest": 20}}, "ground_state": {"method": "r²SCAN+rVV10", "program": "our DFT code", "energy_above_hull_meV_per_atom": 85, "magnetic_order": "none"}, "notes_on_the_results": {"notes": ["The highest energy at which Cs 5p holds most of the states is −7.53 eV, and the next band begins 0.35 eV above that."]}, "run_times": {"this_property": ["Our DFT code, r²SCAN+rVV10 single point with density of states (12 atoms, 80 k-points, 720-point k-mesh for the density of states): 90 s on 16 vCPUs (Intel Xeon)."]}}